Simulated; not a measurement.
{"formula": "Hf2O(PO4)2", "space_group": "C2/m", "property": "spin–orbit splittings at the band edges", "method": {"name": "r²SCAN with spin–orbit coupling", "program": "dft", "known_error": "In our tests on 11 semiconductors with no atom heavier than tellurium, r²SCAN's split-off energies were typically 5% under the measured ones (in Carrier and Wei, arXiv:cond-mat/0403409), while its gaps are usually too narrow, and its spin splittings have had only one test against measurement (Sakano et al., arXiv:1205.3005)."}, "notes": ["The bands, and so the gap, were made self-consistent with spin–orbit coupling, with no atom moved.", "The crystal has an inversion, which with time reversal keeps every level twofold, so no band's spins are split.", "Coordinates of k are in the reciprocal axes of the conventional cell.", "The remaining notes are on the crystal's structure and ground state.", "The gap in r²SCAN is typically 20 to 30% too narrow, by our tests."], "values": {"r²SCAN_gap_without_the_coupling_eV": 5.58, "r²SCAN_gap_with_the_coupling_eV": 5.55, "valence_top_at": "near k = (0.75, 0, −0.17)", "conduction_bottom_at": "near k = (1, 0.45, −0.49)", "valence_spin_splitting_meV": 0, "valence_spin_splitting_coefficient_α_eV_Å": 0, "conduction_spin_splitting_meV": 0, "conduction_spin_splitting_coefficient_α_eV_Å": 0}, "structure": {"cell": {"a": 13.692, "b": 6.59, "c": 10.075, "beta": 131.69}, "sites": [["Hf", "4i", 0.0571, 0, 0.4028], ["Hf", "4i", 0.3158, 0, 0.8649], ["P", "4i", 0.1698, 0, 0.0427], ["P", "4i", 0.4075, 0, 0.6639], ["O", "4i", 0.0327, 0, 0.8566], ["O", "4i", 0.1142, 0, 0.6565], ["O", "4i", 0.2667, 0, 0.5963], ["O", "4i", 0.2732, 0, 0.025], ["O", "4i", 0.4847, 0, 0.8668], ["O", "8j", 0.0696, 0.3108, 0.3965], ["O", "8j", 0.1849, 0.1899, 0.1422]], "relaxed_in": "r²SCAN", "starting_structure": "a calculated one from the Materials Project"}, "ground_state": {"method": "r²SCAN", "program": "dft", "energy_above_hull_meV_per_atom": 0, "magnetic_order": "none"}, "notes_on_the_results": {"notes": ["Without the coupling, neither edge is a threefold level that lies clear of the other bands, so no split-off energy is given."]}, "run_times": {"this_property": ["r²SCAN+SOC single point with band energies (26 atoms, 36 k-points, with a search for the band edges over many further k-points): 28 s on 16 vCPUs (AMD EPYC)."]}}